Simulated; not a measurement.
{"formula": "CaScAsO", "space_group": "Pmma", "property": "refractive index and optical absorption", "method": {"name": "r²SCAN by independent particles, moved to HSE06's gap, without excitons, local fields, phonons or spin–orbit coupling", "program": "dft", "known_error": "In our tests on 54 crystals with direct gaps over 1.2 eV, it missed the refractive index measured below the gap by 3% on average, while Abbe numbers were about a quarter too high, and absorption near the edge was often only half the measured."}, "caution": "Some of these results are doubtful; see the notes after them.", "values": {"refractive_index_at_long_wavelengths": 3.26, "electronic_permittivity": 11.2, "refractive_index_at_589_nm": 2.85, "refractive_index_at_589_nm_by_polarisation": {"along a": 3.31, "along b": 2.38, "along c": 2.87}, "birefringence_at_long_wavelengths": 1.795, "birefringence_at_589_nm": 0.928, "abbe_number": null, "onset_of_direct_absorption_at_1_per_μm_eV": 0.6, "onset_above_band_gap_eV": 0.13, "onset_of_direct_absorption_at_10_per_μm_eV": 2.41, "direct_absorption_at_589_nm_per_μm": 8.2, "efficiency_of_an_ideal_solar_cell_0.5_μm_thick_by_direct_absorption_percent": 12.1}, "structure": {"cell": {"a": 6.12, "b": 4.042, "c": 6.67}, "sites": [["Ca", "2e", 0.25, 0, 0.346], ["Sc", "2b", 0, 0.5, 0], ["As", "2e", 0.25, 0, 0.7945], ["O", "2f", 0.25, 0.5, 0.2037]], "relaxed_in": "r²SCAN", "starting_structure": "a calculated one from the Open Quantum Materials Database"}, "ground_state": {"method": "r²SCAN", "program": "dft", "energy_above_hull_meV_per_atom": 75, "magnetic_order": "none"}, "notes_on_the_results": {"notes": ["Every transition is moved up by 0.37 eV, which makes the least direct gap 0.60 eV, as in HSE06. The band gap in HSE06 is 0.47 eV, and without phonons nothing is absorbed between the two.", "The transition across r²SCAN's least direct gap, at Γ, is allowed: its Kane energy 2|p|²/m is 1.82 eV, as a mean over polarisations (0.00 along a, 5.5 along b and 0.00 along c).", "Some polarisation reaches 1 per μm at 0.60 eV, and at 1.88 eV all of them do, a spread of 1.28 eV. By axis, it is first reached at 1.04 eV along a, 0.60 eV along b and 1.88 eV along c.", "Up to 8 eV, the mean ε₂, smoothed by 0.1 eV, has peaks of 9.9 at 0.7 eV and 10 at 4.3 eV.", "Light of 589 nm lies above the direct gap, so the index there is the real part of a complex one, which we haven't tested and which can change fast with the wavelength. The mean index rises by 0.3550 from 656 to 486 nm, for an Abbe number of 5.2, which doesn't count, since the crystal absorbs at or near those wavelengths.", "The mean indices, the absorption, its onsets and the efficiency are from n and k averaged over the three principal polarisations, whose permittivities are the eigenvalues of the complex tensor. The electronic permittivity is the mean of those eigenvalues in the static limit, and so needn't be the mean index squared. At 589 nm the three polarisations have indices of 2.38, 2.87 and 3.31, and coefficients 4πk/λ of 13, 1.6 and 10 per μm. Where the polarisations differ much, a real film or powder can be far from their mean, depending on its grains' size and orientation.", "Sunlight (AM1.5G) offers 66.8 mA/cm² above the band gap of 0.47 eV, of which a film 500 nm thick on a mirror, with no reflection at its front, absorbs 62.2 by direct transitions. With only the radiative loss of a perfect absorber with that gap, a film's efficiency would be 12.1%. That is as uncertain as the absorption near the edge.", "The shift exceeds the gap that it corrects, so the strength of the absorption near the edge is uncertain.", "The onsets share the error of HSE06's gap. In our tests on 27 semiconductors to which it gave under 1 eV, HSE06 missed the measured gap by 0.2 eV on average.", "The remaining notes are on the crystal's structure and ground state.", "In r²SCAN, a gap as narrow as this crystal's is often half the real one, or less."]}, "run_times": {"this_property": ["HSE06 single point with band energies, 2 runs (8 atoms, 108 k-points): 19 s (bands at 4 k-points) and 21 s (bands at 2 k-points) on 16 vCPUs (AMD EPYC).", "r²SCAN single point with independent-particle optics (8 atoms, 192 k-points, 96-point k-mesh for the optics, 95 bands, k·p interpolation between the k-points): 55 s on 4 vCPUs (AMD EPYC).", "r²SCAN single point with independent-particle optics (8 atoms, 192 k-points, 1 k-point for the optics, 31 empty bands): 17 s on 4 vCPUs (AMD EPYC).", "Together these used 15 vCPU-minutes."]}}